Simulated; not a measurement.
{"formula": "Y8Rh5C12", "space_group": "C2/m", "property": "vacancy", "of": {"defect": "C vacancy", "site": ["C", "4i", 0.168, 0, 0.3466], "charge": 0}, "method": {"name": "r²SCAN supercell, relaxed in a fixed cell", "program": "dft", "known_error": "In 25 pure metals the vacancy's energy was 0.3 eV from the measured one on average and up to 1.1 eV off; no alloy or metallic compound was checked, and of magnetic compounds only two oxides, whose O vacancies were 0.3 and 0.9 eV too high."}, "notes": ["It is in a supercell of 100 atoms that repeats every 10.3 Å.", "In the compound the chemical potential of C is at most its element's, and wherever it is lower, the vacancy costs less by as much.", "An element's sites are numbered in the order in which the structure lists them."], "values": {"formation_energy_with_its_atom_put_in_its_element_eV": 1.11, "the_same_with_no_atom_moved_eV": 2.37, "element_as": "graphite (space group P6_3/mmc)", "change_of_net_moment_muB": 0.0}, "structure": {"cell": {"a": 27.878, "b": 3.559, "c": 7.392, "beta": 93.52}, "sites": [["Y", "4i", 0.2937, 0, 0.8809], ["Y", "4i", 0.3004, 0, 0.391], ["Y", "4i", 0.4122, 0, 0.1713], ["Y", "4i", 0.4536, 0, 0.7057], ["Rh", "2a", 0, 0, 0], ["Rh", "4i", 0.1091, 0, 0.4876], ["Rh", "4i", 0.117, 0, 0.1262], ["C", "4i", 0.0231, 0, 0.7557], ["C", "4i", 0.0482, 0, 0.6143], ["C", "4i", 0.1591, 0, 0.8833], ["C", "4i", 0.168, 0, 0.3466], ["C", "4i", 0.2069, 0, 0.8704], ["C", "4i", 0.2158, 0, 0.3673]], "relaxed_in": "r²SCAN", "starting_structure": "a calculated one from the Materials Project"}, "ground_state": {"method": "r²SCAN", "program": "dft", "energy_above_hull_meV_per_atom": 0, "magnetic_order": "none"}, "notes_on_the_results": {"notes": ["Of the sites that DFT relaxed, the cheapest is C4.", "Relaxing moves the nearest atom, C, by 0.93 Å inwards. The distances that shorten by 0.4 Å or more, to under 3.6 Å, are 1 C–Rh from 3.16 to 2.14 Å and 1 C–Rh from 3.19 to 2.26 Å.", "A learned potential (PET-OMat) gave DFT its first guesses, and found no other low minimum by pushing the atoms around this vacancy. From the undistorted crystal, DFT reached the same energy. Also relaxed: C6, at the same energy (its largest move is C's 0.41 Å); C5, 0.29 eV higher (its largest move is Y's 0.25 Å); C1, 0.35 eV higher (its largest move is C's 0.74 Å and its shortest new contact is C–Rh at 2.27 Å); C2, 0.35 eV higher. Part of that comparison is only on the relaxation's coarser k-points. C3 doesn't count, since on relaxing a neighbour moves into the vacancy."]}, "run_times": {"this_property": ["The learned potential PET-OMat, relaxations of a supercell with a vacancy (99 atoms, 6 defect positions): 3.1 min on 16 vCPUs (AMD EPYC).", "r²SCAN relaxation in a fixed cell, 12 runs (12 k-points): from 1.9 min (99 atoms, 7 steps) to 5.2 min (99 atoms, 12 steps) on 16 vCPUs (Intel Xeon), summing to 38 min.", "r²SCAN single point, 31 runs: from 68 s (99 atoms, 12 k-points) to 14 min (99 atoms, 108 k-points) on 16 vCPUs (Intel Xeon), summing to 99 min.", "r²SCAN single point (25 atoms, 48 k-points): 32 s on 4 vCPUs (Intel Xeon).", "Together these used 38 vCPU-hours.", "Its runs, timed or not, include those on the perfect crystal, but not any shared ones behind its element's energy."]}}